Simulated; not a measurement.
{"formula": "La2AsO2", "space_group": "I4/mmm", "property": "optical response and colour of a metal", "method": {"name": "r²SCAN", "program": "dft", "known_error": "In our tests on 21 metals, its reflectance near 633 nm missed the measured one by 4 percentage points in the median, but by 19 to 28 in copper, TiN and AuAl₂, and in an earlier test by 38 in VN."}, "notes": ["The spectrum is that of independent particles, without local fields or spin–orbit coupling. The free electrons' damping isn't calculated, but taken as 0.1 eV. The transitions between bands are smeared by 0.1 eV, and their lifetimes, which would smooth peaks and dips, are left out.", "A reflectance is a flat surface's at normal incidence, and the colour is that of its mirror reflection in daylight. They and ε are means over polarisations. The film is free-standing and has that mean ε, and the sunlight is AM1.5G. The sphere is far smaller than the wavelength, and a value for a range is a mean over photon energy. The dip is the lowest clear local minimum from 390 to 750 nm, and its place is only rough.", "r²SCAN misplaces the f levels of La, so the transitions from or to them are unreliable.", "The lowest plasmon is taken as the first energy at which ε₁ rises through zero with an ε₂ under 2, or under 5 if that zero is sharp. The strongest peak of energy loss can lie far higher."], "structure": {"cell": {"a": 3.987, "c": 13.525}, "sites": [["La", "4e", 0, 0, 0.3429], ["As", "2a", 0, 0, 0], ["O", "4d", 0, 0.5, 0.25]], "relaxed_in": "r²SCAN", "starting_structure": "a calculated one from the Alexandria database"}, "values": {"unscreened_plasma_energy_of_free_electrons_eV": 3.65, "least_unscreened_plasma_energy_over_polarisations_eV": 0.17, "polarisation_of_plasmon_and_onset": "across c", "lowest_plasmon_eV": 1.92, "interband_onset_eV": null, "width_of_clear_window_above_plasmon_eV": 1.22, "reflectance_percent": {"450 nm": 16, "550 nm": 9, "633 nm": 13, "650 nm": 26}, "permittivity_at_633_nm": {"ε1": 2.5, "ε2": 0.23}, "dip_in_reflectance": {"wavelength_nm": 590, "reflectance_percent": 7}, "interband_ε2": {"0.5 eV": 0.5, "0.75 eV": 0.54, "1 eV": 0.47, "1.25 eV": 0.32, "1.5 eV": 0.1, "2 eV": 0.05, "3 eV": 0.66, "5 eV": 3.5}, "colour_CIELAB": {"L*": 38, "a*": 11, "b*": -14, "C*": 18}, "sunlight_absorbed_by_an_opaque_piece_percent": 57, "daylight_through_a_10_nm_film_percent": 95, "width_of_hyperbolic_range_eV": 1.56, "absorption_of_a_small_sphere_in_water_um2_per_um3": {"400 to 700 nm": 2.2, "700 to 1350 nm": 29}, "mean_interband_ε2_from_800_to_2500_nm": 0.38}, "ground_state": {"method": "r²SCAN", "program": "dft", "energy_above_hull_meV_per_atom": 73, "magnetic_order": "none"}, "notes_on_the_results": {"notes": ["The free electrons' plasma energy is 3.65 eV (4.5 across c and 0.2 along c). The plasmon is given for light polarised across c, where the crystal conducts best. With the transitions between bands, the lowest plasmon lies at 1.92 eV, where that polarisation's ε₁ rises through zero and ε₂, with the free electrons' part, is 0.34. By axis, the lowest plasmons are: 1.92 eV across c and none under 8 eV along c.", "Up to 8 eV, the mean ε₂ of the transitions between bands has local peaks of 9.1 at 4.2 eV and 6.6 at 6.4 eV. For light polarised across c, the ε₂ of the transitions between bands is already over 1 at 0.3 eV, the lowest energy that is looked at, so no onset is given. But it falls under 1 higher up. Counting only energies below 5 eV, it stays there longest from 0.45 eV, and that stretch ends at 3.14 eV. It stays under 1 from the plasmon up to 3.14 eV, which is a clear window of 1.22 eV.", "At 633 nm, by axis, ε is 0.26 + 0.33i across c and 7.0 + 0.03i along c. Depending on the polarisation, it reflects 10% across c and 20% along c, a contrast of 11 points by the unrounded values.", "Between 0.5 and 5 eV, a small sphere of it in water absorbs with its most prominent peak at 1.54 eV, where its cross-section for each volume is 169 μm² per μm³ and ε is −3.4 + 0.64i for the polarisation that absorbs most. The sphere's plasmon needs ε₁ near −3.5 and a small ε₂.", "From 0.3 eV, the lowest energy that is looked at, to 1.86 eV the crystal is hyperbolic: ε₁ is negative for one polarisation and positive for another, and in both larger in size than ε₂. The loss matters least at 0.98 eV, where ε is −16 + 2.7i across c and 6.2 + 0.34i along c. Its upper end is set by the negative ε₁, and just beyond it ε is −0.33 + 0.36i across c."]}, "run_times": {"this_property": ["r²SCAN single point with independent-particle optics (5 atoms, 576 k-points, 81 bands, k·p interpolation between the k-points): 82 s on 4 vCPUs (Intel Xeon)."]}}